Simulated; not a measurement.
{"formula": "Sr5Co2N4", "space_group": "P4/ncc", "property": "effective masses", "method": {"name": "r²SCAN without spin–orbit coupling or phonons, as the bare bands' conductivity masses, averaged over each edge's carriers at 300 K", "program": "The DFT code and BoltzTraP2 26.3.1", "known_error": "We have no test on magnets or on bands as narrow as its holes', whose masses depend strongly on the functional, and whose real carriers often hop as small polarons."}, "notes": ["A carrier's mass is the harmonic mean over directions.", "The distance to the next band is the least at one k-point, among the states within 0.1 eV of the edge.", "The moments are held in their order, which a real crystal may have lost at 300 K. Another order, even of nearly the same energy, can halve or double a heavy mass.", "Values are capped at 50 mₑ. A heavier mass is only rough, and the interpolation's noise can make it far too light.", "Coordinates of k are in the reciprocal axes of the conventional cell.", "The remaining notes are on the crystal's structure and ground state.", "r²SCAN can choose the wrong magnetic order, or give one to a crystal that really has none."], "caution": "Some of these results are doubtful; see the notes after them.", "structure": {"origin_choice": 2, "cell": {"a": 8.659, "c": 12.354}, "sites": [["Sr", "4c", 0.25, 0.25, 0.1542], ["Sr", "16g", 0.0765, 0.6324, 0.0987], ["Co", "8f", 0.0908, 0.9092, 0.25], ["N", "16g", 0.0479, 0.6415, 0.8873]], "relaxed_in": "r²SCAN", "starting_structure": "a measured one from the Crystallography Open Database"}, "values": {"electron_mass_mₑ": 1.6, "electron_masses_by_direction_mₑ": {"in the ab plane": 1.4, "along c": 1.9}, "electron_density_of_states_mass_mₑ": 2.1, "effective_density_of_conduction_states_at_300_K_per_cm3": 7.5e+19, "conduction_bottom_at": "near k = (0, 0, 0.33)", "distance_to_the_next_conduction_band_of_its_spin_eV": 0.0, "hole_mass_mₑ": 50, "hole_masses_by_direction_mₑ": {"in the ab plane": 48, "along c": "over 50"}, "hole_density_of_states_mass_mₑ": 16, "effective_density_of_valence_states_at_300_K_per_cm3": 1.6e+21, "valence_top_at": "near k = (0, 0, 0.33)", "distance_to_the_next_valence_band_of_its_spin_eV": 0.0}, "ground_state": {"method": "r²SCAN", "program": "dft", "energy_above_hull_meV_per_atom": 0, "magnetic_order": "antiferromagnetic"}, "notes_on_the_results": {"notes": ["Holes, whose edge lies at a point near k = (0, 0, 0.33): 47.7 mₑ in the ab plane and 55 along c, with a harmonic mean of 49.9. Their density-of-states mass, with all bands and valleys, is 16.2 mₑ. Two bands of one spin meet at the edge.", "HSE06 puts the valence top at M, so the holes' masses may differ from these.", "The gap of these bands, 0.53 eV, is well under HSE06's, 1.39, but HSE06 can overstate the gaps of such compounds, so either may be the nearer.", "The real crystal may be a metal, without these band edges.", "The remaining notes are on the crystal's structure and ground state.", "Without a U, the gap in r²SCAN of a compound with moments on an open d shell can be several times too narrow."]}, "run_times": {"this_property": ["r²SCAN single point with band energies, 9 runs (44 atoms, 75 k-points, spin-polarised): from 73 s (bands at 1 k-point) to 9.2 min (bands at 156 k-points) on 16 vCPUs (AMD EPYC), summing to 49 min.", "BoltzTraP2, band interpolation and Boltzmann transport (44 atoms, 36 bands, 244 irreducible k-points): 12 s on 4 vCPUs (AMD EPYC).", "Together these used 13 vCPU-hours."]}}